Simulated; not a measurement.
{"formula": "LaAu4Ga", "space_group": "Cmcm", "property": "plasma frequency and Fermi velocity", "method": {"name": "r²SCAN", "program": "The DFT code and BoltzTraP2 26.3.1", "known_error": "In our tests on 28 metals, its plasma frequencies missed the measured ones by 13% in the median and were mostly too high, most of all in the magnets Fe and FeSn, at 1.7 and 2.6 times the measured."}, "notes": ["BoltzTraP2 interpolated the bands from 1026 irreducible k-points. The sums over the Fermi surface are at 300 K, without spin–orbit coupling. The plasma frequency is Drude's, unscreened. All electrons are taken to have one mean free path λ, which isn't calculated. Correlations that make electrons heavier are left out."], "values": {"plasma_frequency_eV": 4.56, "rms_fermi_velocity_1e5_m_per_s": 6.31, "resistivity_times_mean_free_path_1e-16_ohm_m2": 15.9, "lowest_plasma_frequency_eV": 3.44, "highest_plasma_frequency_eV": 5.43, "resistivity_times_mean_free_path_along_best_axis_1e-16_ohm_m2": 11.1, "resistivity_times_mean_free_path_along_worst_axis_1e-16_ohm_m2": 27.9}, "structure": {"cell": {"a": 4.345, "b": 16.395, "c": 6.918}, "sites": [["La", "4c", 0, 0.3841, 0.25], ["Au", "4a", 0, 0, 0], ["Au", "4c", 0, 0.5714, 0.25], ["Au", "8f", 0, 0.1726, 0.0507], ["Ga", "4c", 0, 0.7349, 0.25]], "relaxed_in": "r²SCAN", "starting_structure": "a calculated one from the Alexandria database"}, "ground_state": {"method": "r²SCAN", "program": "dft", "energy_above_hull_meV_per_atom": 80, "magnetic_order": "none"}, "notes_on_the_results": {"notes": ["The plasma frequency is 5.43 eV along a, 4.61 along c and 3.44 along b, with a root mean square of 4.56. On their own k-mesh, these sums have 0.41 states per eV and atom at the Fermi level.", "The resistivity times λ is 11.1 × 10⁻¹⁶ Ω m² along a, 15.9 along c and 27.9 along b, with a harmonic mean of 15.9."]}, "run_times": {"this_property": ["r²SCAN single point with band energies, 8 runs (12 atoms, 200 k-points): from 21 s (bands at 80 k-points) to 70 s (bands at 320 k-points) on 16 vCPUs (Intel Xeon), summing to 6.0 min.", "BoltzTraP2, band interpolation and Boltzmann transport, 4 runs (12 atoms, 7 bands): from 4 s (80 irreducible k-points) to 6 s (1,026 irreducible k-points) on 4 vCPUs (AMD EPYC), summing to 19 s.", "Together these used 97 vCPU-minutes."]}}